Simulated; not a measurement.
{"series": "A film of tetragonal (P4mm) BaTiO₃ (001), 17 cation planes thick, ending in TiO₂, between Pt(001) electrodes", "what_changes": "the film's strain in its plane", "about": "These values are gathered from the members' own records, and the series may have further members that aren't given here. A pair of members is compared in the methods that have both. The methods disagree on it if two put it in opposite orders, each by more than any stated margin, and it's otherwise too close to tell if one is within that margin. Signs are counted likewise. A percentage is null where the mean size is within the margin. Agreement between methods doesn't show that they're right.", "quantities": [{"quantity": "the electron barrier at the top electrode, with the polarisation pointing towards it, with HSE06's band edges, in eV", "methods_and_checks": ["Each is a shorted, periodic stack at 0 K, relaxed in r²SCAN+rVV10 in VASP from one domain, with interfaces that the learned potential PET-MAD proposed. The other methods are single points on that structure. The electrodes are strained onto the film, by amounts and in cells that can differ between members. An alloy is one ordered arrangement. A stack with an electrode of pure Fe, Co or Ni has collinear spin, and any other has no spin, even if it's magnetic. A barrier is the distance from the Fermi level to the film's band edge, extrapolated to its outermost cations along the straight line of the electrostatic potential at its middle's atoms, whose slope is the field. In a polar (001) fluorite that line is fitted with a tail from each face, which falls to 31% a plane, so its field is the one that the middle would have without the faces' distortions. The values with HSE06's edges are r²SCAN+rVV10's, moved by HSE06's shift of the edge in the film's bulk, so for one bulk their changes are r²SCAN+rVV10's own. These ideal interfaces miss our marks against measured ones, which are rough, oxidised and full of defects. Our 52 barriers with HSE06's edges are a mean of 0.6 eV (28%) off, counting three that we couldn't calculate as wholly wrong, and their changes between electrodes 0.47 eV (94%), with 71% of signs right. In GaN the Fermi level always came out too near the valence band, by up to 1.2 eV. In our own tests, HSE06 in the whole stack differed from its edges alone by a mean of 0.15 eV, and by up to 0.7 (25%). An electrode twice as thick moved two stacks' barriers by up to 0.07 eV (3%), and Quantum ESPRESSO matched VASP's PBEsol barriers to a mean of 0.01 eV (under 1%). Faces of nearly the same energy can have very different barriers, and the search can miss a lower one. Between HfO₂, Hf₀.₅Zr₀.₅O₂ and ZrO₂ on one electrode, beyond the usual shift between those films, 30% of the barriers differed by over 0.25 eV (14% of their mean), and the worst by 2.5 eV, which can reverse the change on switching. So such a difference may come from the face that was found, and not from the film or electrode."]}, {"quantity": "the electron barrier at the top electrode, with the polarisation pointing towards it, in eV", "methods_and_checks": ["Each is a shorted, periodic stack at 0 K, relaxed in r²SCAN+rVV10 in VASP from one domain, with interfaces that the learned potential PET-MAD proposed. The other methods are single points on that structure. The electrodes are strained onto the film, by amounts and in cells that can differ between members. An alloy is one ordered arrangement. A stack with an electrode of pure Fe, Co or Ni has collinear spin, and any other has no spin, even if it's magnetic. A barrier is the distance from the Fermi level to the film's band edge, extrapolated to its outermost cations along the straight line of the electrostatic potential at its middle's atoms, whose slope is the field. In a polar (001) fluorite that line is fitted with a tail from each face, which falls to 31% a plane, so its field is the one that the middle would have without the faces' distortions. These ideal interfaces miss our marks against measured ones, which are rough, oxidised and full of defects. Our 52 barriers with HSE06's edges are a mean of 0.6 eV (28%) off, counting three that we couldn't calculate as wholly wrong, and their changes between electrodes 0.47 eV (94%), with 71% of signs right. In GaN the Fermi level always came out too near the valence band, by up to 1.2 eV. In our own tests, HSE06 in the whole stack differed from its edges alone by a mean of 0.15 eV, and by up to 0.7 (25%). An electrode twice as thick moved two stacks' barriers by up to 0.07 eV (3%), and Quantum ESPRESSO matched VASP's PBEsol barriers to a mean of 0.01 eV (under 1%). Faces of nearly the same energy can have very different barriers, and the search can miss a lower one. Between HfO₂, Hf₀.₅Zr₀.₅O₂ and ZrO₂ on one electrode, beyond the usual shift between those films, 30% of the barriers differed by over 0.25 eV (14% of their mean), and the worst by 2.5 eV, which can reverse the change on switching. So such a difference may come from the face that was found, and not from the film or electrode."]}, {"quantity": "the electron barrier at the top electrode, with the polarisation pointing away from it, with HSE06's band edges, in eV", "methods_and_checks": ["Each is a shorted, periodic stack at 0 K, relaxed in r²SCAN+rVV10 in VASP from one domain, with interfaces that the learned potential PET-MAD proposed. The other methods are single points on that structure. The electrodes are strained onto the film, by amounts and in cells that can differ between members. An alloy is one ordered arrangement. A stack with an electrode of pure Fe, Co or Ni has collinear spin, and any other has no spin, even if it's magnetic. A barrier is the distance from the Fermi level to the film's band edge, extrapolated to its outermost cations along the straight line of the electrostatic potential at its middle's atoms, whose slope is the field. In a polar (001) fluorite that line is fitted with a tail from each face, which falls to 31% a plane, so its field is the one that the middle would have without the faces' distortions. The values with HSE06's edges are r²SCAN+rVV10's, moved by HSE06's shift of the edge in the film's bulk, so for one bulk their changes are r²SCAN+rVV10's own. These ideal interfaces miss our marks against measured ones, which are rough, oxidised and full of defects. Our 52 barriers with HSE06's edges are a mean of 0.6 eV (28%) off, counting three that we couldn't calculate as wholly wrong, and their changes between electrodes 0.47 eV (94%), with 71% of signs right. In GaN the Fermi level always came out too near the valence band, by up to 1.2 eV. In our own tests, HSE06 in the whole stack differed from its edges alone by a mean of 0.15 eV, and by up to 0.7 (25%). An electrode twice as thick moved two stacks' barriers by up to 0.07 eV (3%), and Quantum ESPRESSO matched VASP's PBEsol barriers to a mean of 0.01 eV (under 1%). Faces of nearly the same energy can have very different barriers, and the search can miss a lower one. Between HfO₂, Hf₀.₅Zr₀.₅O₂ and ZrO₂ on one electrode, beyond the usual shift between those films, 30% of the barriers differed by over 0.25 eV (14% of their mean), and the worst by 2.5 eV, which can reverse the change on switching. So such a difference may come from the face that was found, and not from the film or electrode."], "members": [{"member": "at −3% strain", "note": "It has doubts on the k-mesh and carriers that may spill into the film in r²SCAN+rVV10.", "HSE06's edges on r²SCAN+rVV10's line-up": 1.05}, {"member": "at −2% strain", "note": "It has doubts on the k-mesh. ", "HSE06's edges on r²SCAN+rVV10's line-up": 0.93}, {"member": "at −1% strain", "note": "It has doubts on the k-mesh. ", "HSE06's edges on r²SCAN+rVV10's line-up": 0.82}, {"member": "at the polar bulk's lattice", "note": "It has doubts on the k-mesh. ", "HSE06's edges on r²SCAN+rVV10's line-up": 0.71}]}, {"quantity": "the electron barrier at the top electrode, with the polarisation pointing away from it, in eV", "methods_and_checks": ["Each is a shorted, periodic stack at 0 K, relaxed in r²SCAN+rVV10 in VASP from one domain, with interfaces that the learned potential PET-MAD proposed. The other methods are single points on that structure. The electrodes are strained onto the film, by amounts and in cells that can differ between members. An alloy is one ordered arrangement. A stack with an electrode of pure Fe, Co or Ni has collinear spin, and any other has no spin, even if it's magnetic. A barrier is the distance from the Fermi level to the film's band edge, extrapolated to its outermost cations along the straight line of the electrostatic potential at its middle's atoms, whose slope is the field. In a polar (001) fluorite that line is fitted with a tail from each face, which falls to 31% a plane, so its field is the one that the middle would have without the faces' distortions. These ideal interfaces miss our marks against measured ones, which are rough, oxidised and full of defects. Our 52 barriers with HSE06's edges are a mean of 0.6 eV (28%) off, counting three that we couldn't calculate as wholly wrong, and their changes between electrodes 0.47 eV (94%), with 71% of signs right. In GaN the Fermi level always came out too near the valence band, by up to 1.2 eV. In our own tests, HSE06 in the whole stack differed from its edges alone by a mean of 0.15 eV, and by up to 0.7 (25%). An electrode twice as thick moved two stacks' barriers by up to 0.07 eV (3%), and Quantum ESPRESSO matched VASP's PBEsol barriers to a mean of 0.01 eV (under 1%). Faces of nearly the same energy can have very different barriers, and the search can miss a lower one. Between HfO₂, Hf₀.₅Zr₀.₅O₂ and ZrO₂ on one electrode, beyond the usual shift between those films, 30% of the barriers differed by over 0.25 eV (14% of their mean), and the worst by 2.5 eV, which can reverse the change on switching. So such a difference may come from the face that was found, and not from the film or electrode."], "members": [{"member": "at −3% strain", "note": "It has doubts on the k-mesh and carriers that may spill into the film in r²SCAN+rVV10.", "PBEsol": 0.49, "LDA": 0.45, "RPBE": 0.53, "TASK": 0.8}, {"member": "at −2% strain", "note": "It has doubts on the k-mesh. ", "r²SCAN+rVV10": 0.53, "PBEsol": 0.39, "LDA": 0.37, "RPBE": 0.43, "TASK": 0.68}, {"member": "at −1% strain", "note": "It has doubts on the k-mesh. ", "r²SCAN+rVV10": 0.42, "PBEsol": 0.31, "LDA": 0.29, "RPBE": 0.34, "TASK": 0.56}, {"member": "at the polar bulk's lattice", "note": "It has doubts on the k-mesh. ", "r²SCAN+rVV10": 0.31, "PBEsol": 0.23, "LDA": 0.21, "RPBE": 0.25, "TASK": 0.44}]}, {"quantity": "the upward polarisation in the film's middle, as a share of the bulk's at the same strain, after relaxing from the upward state", "methods_and_checks": ["Each is a shorted, periodic stack at 0 K, relaxed in r²SCAN+rVV10 in VASP from one domain, with interfaces that the learned potential PET-MAD proposed. The other methods are single points on that structure. The electrodes are strained onto the film, by amounts and in cells that can differ between members. An alloy is one ordered arrangement. A stack with an electrode of pure Fe, Co or Ni has collinear spin, and any other has no spin, even if it's magnetic. The barriers' changes on switching also miss our mark. Eight are a mean of 0.7 eV (130%) from measured ones, which is worse than guessing no change. SrRuO₃'s screening length on BaTiO₃ is 2.1 and 3.4 times two measured ones. An electrode twice as thick moved two stacks' changes by 0.05 eV (14 and 10%). Faces of nearly the same energy can have very different barriers, and the search can miss a lower one. Between HfO₂, Hf₀.₅Zr₀.₅O₂ and ZrO₂ on one electrode, beyond the usual shift between those films, 30% of the barriers differed by over 0.25 eV (14% of their mean), and the worst by 2.5 eV, which can reverse the change on switching. So such a difference may come from the face that was found, and not from the film or electrode."], "members": [{"member": "at −3% strain", "note": "It has doubts on the k-mesh and carriers that may spill into the film in r²SCAN+rVV10.", "r²SCAN+rVV10": 0.93}, {"member": "at −2% strain", "note": "It has doubts on the k-mesh. ", "r²SCAN+rVV10": 0.87}, {"member": "at −1% strain", "note": "It has doubts on the k-mesh. ", "r²SCAN+rVV10": 0.82}, {"member": "at the polar bulk's lattice", "note": "It has doubts on the k-mesh. ", "r²SCAN+rVV10": 0.76}]}, {"quantity": "the top electrode's electron barrier with the polarisation pointing away from it, less that with it pointing towards it, in eV", "methods_and_checks": ["Each is a shorted, periodic stack at 0 K, relaxed in r²SCAN+rVV10 in VASP from one domain, with interfaces that the learned potential PET-MAD proposed. The other methods are single points on that structure. The electrodes are strained onto the film, by amounts and in cells that can differ between members. An alloy is one ordered arrangement. A stack with an electrode of pure Fe, Co or Ni has collinear spin, and any other has no spin, even if it's magnetic. A barrier is the distance from the Fermi level to the film's band edge, extrapolated to its outermost cations along the straight line of the electrostatic potential at its middle's atoms, whose slope is the field. In a polar (001) fluorite that line is fitted with a tail from each face, which falls to 31% a plane, so its field is the one that the middle would have without the faces' distortions. A cubic electrode on a perovskite starts from one registry in both polarities, and otherwise each polarity has its own lowest interfaces. A change in their bonding can outweigh the imperfect screening, and reverse the sign. The barriers' changes on switching also miss our mark. Eight are a mean of 0.7 eV (130%) from measured ones, which is worse than guessing no change. SrRuO₃'s screening length on BaTiO₃ is 2.1 and 3.4 times two measured ones. An electrode twice as thick moved two stacks' changes by 0.05 eV (14 and 10%). Faces of nearly the same energy can have very different barriers, and the search can miss a lower one. Between HfO₂, Hf₀.₅Zr₀.₅O₂ and ZrO₂ on one electrode, beyond the usual shift between those films, 30% of the barriers differed by over 0.25 eV (14% of their mean), and the worst by 2.5 eV, which can reverse the change on switching. So such a difference may come from the face that was found, and not from the film or electrode."]}, {"quantity": "the top electrode's effective screening length, in Å", "methods_and_checks": ["Each is a shorted, periodic stack at 0 K, relaxed in r²SCAN+rVV10 in VASP from one domain, with interfaces that the learned potential PET-MAD proposed. The other methods are single points on that structure. The electrodes are strained onto the film, by amounts and in cells that can differ between members. An alloy is one ordered arrangement. A stack with an electrode of pure Fe, Co or Ni has collinear spin, and any other has no spin, even if it's magnetic. A barrier is the distance from the Fermi level to the film's band edge, extrapolated to its outermost cations along the straight line of the electrostatic potential at its middle's atoms, whose slope is the field. In a polar (001) fluorite that line is fitted with a tail from each face, which falls to 31% a plane, so its field is the one that the middle would have without the faces' distortions. The effective screening length is ε₀ times the barrier's change on switching, over the displacement field's. A cubic electrode on a perovskite starts from one registry in both polarities, and otherwise each polarity has its own lowest interfaces. A change in their bonding can outweigh the imperfect screening, and reverse the sign. The barriers' changes on switching also miss our mark. Eight are a mean of 0.7 eV (130%) from measured ones, which is worse than guessing no change. SrRuO₃'s screening length on BaTiO₃ is 2.1 and 3.4 times two measured ones. An electrode twice as thick moved two stacks' changes by 0.05 eV (14 and 10%). Faces of nearly the same energy can have very different barriers, and the search can miss a lower one. Between HfO₂, Hf₀.₅Zr₀.₅O₂ and ZrO₂ on one electrode, beyond the usual shift between those films, 30% of the barriers differed by over 0.25 eV (14% of their mean), and the worst by 2.5 eV, which can reverse the change on switching. So such a difference may come from the face that was found, and not from the film or electrode."]}, {"quantity": "the field along the polarisation, in MV/cm", "methods_and_checks": ["Each is a shorted, periodic stack at 0 K, relaxed in r²SCAN+rVV10 in VASP from one domain, with interfaces that the learned potential PET-MAD proposed. The other methods are single points on that structure. The electrodes are strained onto the film, by amounts and in cells that can differ between members. An alloy is one ordered arrangement. A stack with an electrode of pure Fe, Co or Ni has collinear spin, and any other has no spin, even if it's magnetic. A barrier is the distance from the Fermi level to the film's band edge, extrapolated to its outermost cations along the straight line of the electrostatic potential at its middle's atoms, whose slope is the field. In a polar (001) fluorite that line is fitted with a tail from each face, which falls to 31% a plane, so its field is the one that the middle would have without the faces' distortions. A cubic electrode on a perovskite starts from one registry in both polarities, and otherwise each polarity has its own lowest interfaces. A change in their bonding can outweigh the imperfect screening, and reverse the sign. The barriers' changes on switching also miss our mark. Eight are a mean of 0.7 eV (130%) from measured ones, which is worse than guessing no change. SrRuO₃'s screening length on BaTiO₃ is 2.1 and 3.4 times two measured ones. An electrode twice as thick moved two stacks' changes by 0.05 eV (14 and 10%). Faces of nearly the same energy can have very different barriers, and the search can miss a lower one. Between HfO₂, Hf₀.₅Zr₀.₅O₂ and ZrO₂ on one electrode, beyond the usual shift between those films, 30% of the barriers differed by over 0.25 eV (14% of their mean), and the worst by 2.5 eV, which can reverse the change on switching. So such a difference may come from the face that was found, and not from the film or electrode."]}]}